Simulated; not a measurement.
{"formula": "RbZn(HSeO3)2Cl", "space_group": "P2/c", "property": "point defect", "of": {"defect": "O vacancy", "site": ["O", "4g", 0.0326, 0.2155, 0.926]}, "method": {"name": "r²SCAN supercell at one k-point, searched from several starting structures in PBEsol, corrected for its size, and set against HSE06's band edges", "program": "VASP 6.6.1, with our DFT code for the band edges and the permittivity, and pydefect 0.10.1 for the correction", "known_error": "Seven anion vacancies' levels were 0.6 eV from measured ones on average; formation energies were 0.5 eV off for Schottky and Frenkel pairs, nearly all in halides, and a like calculation of neutral oxygen vacancies was 0.8 eV off."}, "notes": ["The remaining notes are on the crystal's structure and ground state.", "The gap in r²SCAN is typically 20 to 30% too narrow, by our tests."], "caution": "Some of these results are doubtful; see the notes after them.", "values": {"host_band_gap_eV": 5.9, "stable_charges": [2, 1, 0], "further_charges_may_be_stable": true, "transition_levels": [{"charges": "+2/+1", "above_valence_band_eV": 1.68, "below_conduction_band_eV": 4.22}, {"charges": "+1/0", "above_valence_band_eV": 2.16, "below_conduction_band_eV": 3.74}], "formation_energy_with_fermi_level_at_valence_band_top_eV": {"+2": -2.27, "+1": -0.59, "0": 1.57}, "formation_energy_with_fermi_level_in_mid_gap_eV": 1.57, "growth_for_these_energies": {"favours_the_defect": "most", "chemical_potentials_from_elements_at_0_K_eV": {"O": -1.2}, "in_equilibrium_with": ["elemental Se", "solid ZnSeO₃ from the Materials Project", "solid RbCl from the Materials Project", "solid ZnSeO₃·2H₂O (structure by analogy)"]}, "opposite_growth": {"chemical_potentials_from_elements_at_0_K_eV": {"O": -1.1}, "in_equilibrium_with": ["O₂ gas at 1000 K and 1 bar"], "adds_to_formation_energy_eV": 0.1}, "unpaired_electrons": {"+2": 0, "+1": 1, "0": 0}, "capture_of_a_carrier": {"charge_before": 1, "captures": "electron", "zero_phonon_line_eV": 3.74, "relaxation_energy_eV": 1.43, "mean_phonon_energy_meV": 81, "huang_rhys_factor": null, "classical_barrier_to_nonradiative_capture_eV": 0.94, "emission_peak_if_radiative_eV": 2.32, "emission_width_at_300_K_eV": 0.84}}, "structure": {"cell": {"a": 6.426, "b": 6.157, "c": 10.733, "beta": 103.28}, "sites": [["Rb", "2e", 0, 0.1628, 0.25], ["Zn", "2f", 0.5, 0.5605, 0.25], ["H", "4g", 0.0687, 0.341, 0.589], ["Se", "4g", 0.2954, 0.311, 0.9886], ["Cl", "2f", 0.5, 0.9338, 0.25], ["O", "4g", 0.0326, 0.2155, 0.926], ["O", "4g", 0.2463, 0.4523, 0.1157], ["O", "4g", 0.3135, 0.491, 0.3835]], "relaxed_in": "r²SCAN", "starting_structure": "a measured one from the Crystallography Open Database"}, "ground_state": {"method": "r²SCAN", "program": "our DFT code", "energy_above_hull_meV_per_atom": 0, "magnetic_order": "none"}, "notes_on_the_results": {"notes": ["Charges from +2 to −4 were calculated, in a supercell of 104 atoms whose images lie 12.3 Å apart. There, at one mean-value k-point, away from Γ, VASP relaxed 20 defect structures with PBEsol, and then, with r²SCAN, the best at each charge that the defect held. A relaxation stops, often at its first step in the second functional, once it is predicted to gain under 4 meV more in the first or 8 meV in the second, and that gain is counted. One that runs out of steps may have up to 50 meV left. The size correction (after Kumagai and Oba) uses a static permittivity of 4.5 to 8.0 by axis. Of three sites it is on the one that is lowest at a charge of +2, by 0.05 and 0.20 eV in PBEsol. Its other charges were started only there, and on another site its levels may differ.", "Aligned by the mean electrostatic potential, HSE06's valence-band top lies 0.60 eV below r²SCAN's, and its conduction-band bottom 0.39 eV above r²SCAN's, whose gap is 4.92 eV with the supercell's settings. Unless it is said below, a deep level stays put while those edges move, so its depth changes by that edge's shift.", "At a charge of +2, its nearest H (at first 1.00 Å away) moves about 0.7 Å outwards. At a charge of +1, with one unpaired electron and 77% of the atoms' spin on one Se and one O, its nearest H (at first 1.00 Å away) moves about 0.65 Å outwards. At a charge of 0, its nearest H (at first 1.00 Å away) moves about 0.75 Å outwards. At a charge of −2, one H atom nearby moves 1.4 Å towards the site, and then has 1 O at 0.97 Å. At a charge of −4, one H atom nearby moves 3.3 Å, into the empty site, and then has 1 Se at 1.46 Å.", "At a charge of +1 the defect can capture an electron from the conduction-band bottom, which frees 3.74 eV. The atoms then move, by 5.7 amu^½ Å in mass-weighted distance, and give 1.43 eV to phonons, so the emission peaks at 2.32 eV. Of that relaxation, 0.31 eV is the correction for the cell's size, mostly for the ions' polarisation beyond it. The motion and its forces are only those within the cell. By the forces that set off that motion, the phonons' mean energy is 81 meV, and so the Huang–Rhys factor is 18. That makes the band 0.80 eV wide at half its height in the cold, and 0.84 eV at 300 K. The two states' parabolas cross 0.94 eV up, which is the classical barrier to capture without light. Any error in HSE06's gap passes into these energies. Stiff modes rule the phonons' mean energy, and far softer ones the atoms' motion, so that Huang–Rhys factor can't be trusted. The electron is taken from its band's edge, though by this method it first traps itself in this crystal, by 1.85 eV, which would lower the zero-phonon line by as much. In our tests in GaN, this method's emission peaks were 0.15 to 0.9 eV too low.", "At a charge of −4 the defect has more electrons than its kind usually holds. The extra electrons may be trapped on the host's atoms beside it, and no run shows whether they would be lower if trapped far away.", "At a charge of −2, but for the move of the conduction-band bottom to HSE06's, electrons are bound hardly more deeply than in the perfect crystal, if at all, and may lie on the host. So that charge isn't counted. At a charge of −4, but for the move of the conduction-band bottom to HSE06's, electrons are bound hardly more deeply than in the perfect crystal, if at all, and may lie on the host. So that charge isn't counted. Whether a charge more negative than 0 is stable isn't known, since that turns on an energy that this method can't give.", "These numbers aren't settled, and are only for information. With the Fermi level at the valence-band top, the formation energy came out at 5.84 eV at a charge of −1, 9.83 eV at −2, 14.70 eV at −3 and 18.69 eV at −4. Counted from the valence-band top, the runs put the level (0/−2) at 4.13 eV and the level (−2/−4) at 4.43 eV.", "Cl₂, H₂ and O₂ are taken as no richer than at 1000 K and 1 bar, and all else is at 0 K. With the Fermi level less than 1.13 eV above the valence-band top its energy is below zero, so it would form until it had pushed the Fermi level back.", "Only the nearest neighbours are listed, so longer bonds may be left out. HSE06 often makes so wide a gap too narrow, by a few tenths of an eV or, in the widest, by over 2 eV, so levels may lie further from one edge or both than is given, and one just inside the true gap may be missed. The edges' error also passes into the formation energies of charged states, and of those with a shallow or localised carrier."]}, "run_times": {"this_property": ["Our DFT code, r²SCAN single point (26 atoms, 24 k-points): 14 s on 4 vCPUs (Intel Xeon).", "Our DFT code, HSE06 single point with band energies (26 atoms, 12 k-points, bands at 1 k-point): 61 s on 16 vCPUs (Intel Xeon).", "Our DFT code, r²SCAN single point with band energies (26 atoms, 48 k-points, bands at 4 k-points): 13 s on 16 vCPUs (Intel Xeon).", "Our DFT code, r²SCAN DFPT Γ-point phonons, permittivity and Born charges with their ground state (26 atoms, 24 k-points, further k-points of its own for the field's response): 77 s on 16 vCPUs (Intel Xeon).", "pydefect, finite-size charge corrections, 24 runs: 1 to 3 s each on 4 vCPUs, summing to 52 s.", "Its runs, timed or not, include those on the perfect crystal, and any on an element, but not those behind its hull of competing phases."]}}